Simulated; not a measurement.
{"formula": "KDy(C2O4)(SO4)·H2O", "space_group": "P2_1/c", "property": "relaxed structure and formation energy", "method": {"name": "r²SCAN+rVV10", "program": "our DFT code", "known_error": "On molecular and organic crystals with hydrogen in our tests, none with a Hubbard U, it put 14 formation energies 0.1 eV per atom below their measured enthalpies, and made volumes 5% too small, on average. Its competing phases and elements may have used any of our builds. Put on one zero, their energies agreed within 0.13 meV per atom in nine of ten, but about one magnetic run in fifty ended in another state."}, "notes": ["The hull is built from a list of measured and predicted phases of these elements, in the same method. Most of those were relaxed by a learned potential and then loosely by DFT, which in a few left the potential's cell as it was.", "A label such as H1 counts that element's sites, in the structure's order.", "Our list of phases has no other structure of this formula, so none was compared.", "Dy is calculated as trivalent, with its 4f electrons held in the core, so their moment and levels are left out. Its PAW file is pslibrary's, regenerated with an added f projector that was set by agreement with VASP.", "Holding 4f in the core leaves false steps in formation energy from one lanthanide to the next. In our tests against measurement, and relative to La₂O₃, the sesquioxides in plain r²SCAN are bound too weakly by 0.4 eV for each Pr, 0.25 for Nd and 0.1 for Sm, and too strongly by up to 0.1 for Tb to Er and 0.2 for Tm. Gd's and Lu's, with 4f in the valence, are 0.15 and 0.2 too weak on that scale. The steps are smaller in alloys. The energy above the hull mostly cancels these steps. A frozen 4f shell overstates the lanthanides' contraction. In our r²SCAN tests against measured cells, insulators' volumes were typically 2% too large with Pr or Nd and 1 to 2% too small with Dy to Tm, against 0.5% too large with Y, La or Lu.", "The gap in r²SCAN+rVV10 is usually too narrow, but the 4f levels that are left out, above all Pr's and Tb's, can really lie inside a wide gap, and make the real one narrower still."], "structure": {"cell": {"a": 6.497, "b": 8.448, "c": 14.424, "beta": 112.99}, "sites": [["K", "4e", 0.0375, 0.1515, 0.3027], ["Dy", "4e", 0.3304, 0.244, 0.5858], ["H", "4e", 0.0345, 0.4634, 0.4213], ["H", "4e", 0.2696, 0.0334, 0.9172], ["C", "4e", 0.3659, 0.5332, 0.733], ["C", "4e", 0.4113, 0.0376, 0.7791], ["S", "4e", 0.2636, 0.6655, 0.0274], ["O", "4e", 0.0531, 0.7427, 0.9611], ["O", "4e", 0.1767, 0.093, 0.945], ["O", "4e", 0.2167, 0.0521, 0.1707], ["O", "4e", 0.2466, 0.0069, 0.5034], ["O", "4e", 0.2626, 0.1278, 0.723], ["O", "4e", 0.3024, 0.689, 0.1336], ["O", "4e", 0.3481, 0.6089, 0.804], ["O", "4e", 0.3941, 0.554, 0.3449], ["O", "4e", 0.4502, 0.7364, 0.0073]], "relaxed_in": "r²SCAN+rVV10", "before_relaxation": {"source": "a measured one from the Crystallography Open Database", "space_group": "P2_1/c", "cell": {"a": 6.551, "b": 8.512, "c": 14.719, "beta": 112.52}, "sites": [["K", "4e", 0.0325, 0.1566, 0.3016], ["Dy", "4e", 0.3337, 0.2397, 0.5879], ["H", "4e", 0.1223, 0.5006, 0.4553], ["H", "4e", 0.187, 0.1201, 0.8912], ["C", "4e", 0.3639, 0.5306, 0.7319], ["C", "4e", 0.4144, 0.0352, 0.7797], ["S", "4e", 0.2586, 0.664, 0.0231], ["O", "4e", 0.0485, 0.7359, 0.9584], ["O", "4e", 0.1831, 0.0917, 0.9494], ["O", "4e", 0.2176, 0.0554, 0.1721], ["O", "4e", 0.248, 0.0067, 0.5021], ["O", "4e", 0.2684, 0.1241, 0.7247], ["O", "4e", 0.2953, 0.6896, 0.1257], ["O", "4e", 0.3461, 0.6079, 0.8009], ["O", "4e", 0.3949, 0.5564, 0.3434], ["O", "4e", 0.4393, 0.7363, 0.0012]]}}, "values": {"formation_energy_eV_per_atom": -1.936, "energy_above_hull_meV_per_atom": 14, "band_gap_eV": 3.76, "gap_is_direct": true, "least_direct_gap_eV": 3.76, "density_g_per_cm3": 3.68, "volume_Å3_per_atom": 11.39, "magnetic_order_without_4f_moments": "none", "dimensions_of_bonding": 3, "is_polar": false, "nearest_neighbours_Å": {"H–O": 0.98, "C–O": 1.25, "S–O": 1.47, "Dy–O": 2.28, "K–O": 2.72}, "neighbours": {"K": "10 O at 2.72 to 3.46 Å [2 more O at 3.72 to 3.76 Å]", "Dy": "8 O at 2.28 to 2.40 Å", "H1": "1 O at 0.98 Å, facing 1 O at 1.82 Å (O–H···O 156°)", "H2": "1 O at 0.98 Å, facing 1 O at 1.72 Å (O–H···O 168°)", "C1 and C2": "2 O at 1.25 to 1.26 Å (126° apart) and 1 C at 1.53 Å", "S": "4 O (1 at 1.47, 2 at 1.48 and 1 at 1.49 Å)", "O1": "1 S at 1.48 Å and 1 Dy at 2.31 Å", "O2": "2 H at 0.98 Å (105° apart), 1 Dy at 2.33 Å and 1 K at 2.87 Å", "O3 and O8": "1 C at 1.26 Å, 1 Dy at 2.39 Å and 1 K at 2.72 to 2.90 Å", "O4": "1 S at 1.49 Å, 1 Dy at 2.28 Å and 1 K at 2.94 Å", "O5 and O7": "1 C at 1.25 Å, 1 Dy at 2.37 to 2.40 Å and 2 K at 2.87 to 3.12 Å", "O6": "1 S at 1.47 Å and 1 K at 2.72 Å", "O9": "1 S at 1.48 Å, 1 Dy at 2.31 Å and 1 K at 3.46 Å"}, "shortest_distances_of_other_pairs_Å": {"K–C": 3.11, "K–S": 3.69, "K–Dy": 3.85}, "lowest_mixture_of_other_formulas": [{"formula": "Dy2(SO4)3·8H2O", "space_group": "C2/c", "share_of_atoms": 0.285, "formation_energy_eV_per_atom": -1.638}, {"formula": "KDy(CO3)2", "space_group": "C2/c", "share_of_atoms": 0.278, "formation_energy_eV_per_atom": -2.377, "structure_is_from": "the Materials Project"}, {"formula": "KDy(SO4)2", "space_group": "P-1", "share_of_atoms": 0.25, "formation_energy_eV_per_atom": -2.336, "structure_is_by_analogy": true}, {"formula": "KHCO3", "space_group": "P-1", "share_of_atoms": 0.083, "formation_energy_eV_per_atom": -1.664, "structure_is_from": "the Materials Project"}, {"formula": "CO2", "space_group": "Pa-3", "share_of_atoms": 0.073, "formation_energy_eV_per_atom": -1.384, "structure_is_from": "the Materials Project"}, {"formula": "C", "share_of_atoms": 0.031}], "energy_above_that_mixture_meV_per_atom": 14}, "measured": ["The calculation began from the structure of COD 7220648 (Li et al., RSC Advances, 2015, doi:10.1039/C5RA07602A).", "Measured: volume 11.85 Å³/atom (173 K, diffraction)."], "notes_on_the_results": {"notes": ["DFT reaches this structure both by itself and after a learned potential has taken the relaxation's first steps. No distortion of lower symmetry was looked for, except any that an order of spins or orbitals brings, so the crystal may be unstable against one.", "Through its 8 O, Dy shares corners with 3 S. Through its 4 O, S shares corners with 3 Dy. That count leaves out K and C.", "The formation energy is relative to bcc K, hcp Dy (taken without spin, though weak 5d moments would lower that metal by about 20 meV per atom in r²SCAN with 4f frozen), H₂ molecules, graphite, orthorhombic S₈ and O₂ molecules.", "The relaxed crystal is itself among the listed phases, one from the Materials Project, and the Materials Project or the COD lists a sample in its space group.", "No moments survive from a start with parallel spins.", "The band gap is direct, at Γ."]}, "run_times": {"relaxation_and_ground_state": ["The learned potential PET-OMat, first guess at the structure, which DFT may not use (64 atoms): 34 s on 4 vCPUs (AMD EPYC).", "Our DFT code, r²SCAN+rVV10 single point, 3 runs (64 atoms): from 19 s (18 k-points, spin-polarised) to 31 s (60 k-points) on 16 vCPUs (Intel Xeon), summing to 78 s.", "Our DFT code, r²SCAN+rVV10 relaxation, 2 runs (64 atoms): 32 s (18 k-points, 10 steps) and 49 s (12 k-points, 11 steps) on 16 vCPUs (Intel Xeon).", "Our DFT code, r²SCAN+rVV10 single point with band energies, 2 runs (64 atoms, 18 k-points): 11 s (bands at 5 k-points) and 36 s (bands at 42 k-points) on 16 vCPUs.", "Together these used 57 vCPU-minutes."]}}